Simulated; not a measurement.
{"molecule": "WOBr4", "what": "The cross section and rate for the ionisation of tetrabromooxotungsten by electrons, with its polarisability, in the gas", "formula": "Br4OW", "about": "Each species is calculated as one molecule in vacuum, in its lowest form found. Molecules are chosen to fill series, and some have never been made.", "series": ["The ions of MOBr4, in the gas", "The ions of W(O)X4, in the gas", "The ions of WOBrₙ, in the gas"], "method": {"structure": "The lowest form found of the neutral, a singlet, from starts that the learned potential OrbMol-v2 proposed. It was relaxed in ωB97X-D3(BJ), in PySCF.", "cross_section": "The binary-encounter-Bethe (BEB) model of Kim and Rudd (Phys. Rev. A 50, 3954), a formula with no fitted constant, on the binding and kinetic energies of Hartree–Fock orbitals from PySCF 2.15.1. Those are in def2-TZVP. The level with the largest share (83%) of the orbital that ωB97X-D3(BJ)'s ion lacks is moved to ωB97M-V's vertical ionisation energy, as is any that lies above that, and the others keep Hartree–Fock's energies, which are often too deep. The rates depend strongly on those levels, so they're rougher than the peak. It's the total over all the ions that a collision gives, but leaves out excitation followed by autoionisation. Orbitals of like energies are listed together. Atoms beyond Ne have that basis uncontracted, and SBKJC core potentials, after Huo and Kim (Chem. Phys. Lett. 319, 576). Ionisation from those cores is left out.", "on_G₀W₀'s_levels": "The same sum, on ωB97X-D3(BJ)'s orbitals in that basis, with their binding energies from PySCF's G₀W₀ (density-fitted, by analytic continuation), and with no level moved. Each estimates a band of the photoelectron spectrum, without spin–orbit coupling, though beyond about 20 eV a real band often breaks up into satellites. Levels that DFT puts deeper than 40 eV only keep DFT's energies, and are marked so. A level's make-up is Löwdin's, in the free atoms' orbitals.", "dipole_and_polarisability": "ωB97M-V without its VV10 term, in PySCF, with all electrons in x2c-TZVPPall and diffuse functions. The polarisability is the electronic part alone, from the dipole in small static fields."}, "checks_against_measurements": ["On 1 measured peak cross section of a transition metal's compound, BEB on Hartree–Fock's levels is off by 0.30 Å² (2.0%), but that is too few to judge. BEB on G₀W₀'s levels is off by 9.7%.", "The rates, and the cross sections away from the peak, aren't checked.", "On 23 measured first photoelectron bands of transition metals' compounds (mostly closed shells), G₀W₀ is off by a mean of 0.25 eV (2.6%) and at most 0.7 eV, which passes the limit of 5% that was set beforehand. Their deeper levels aren't checked.", "On 16 measured polarisabilities (of hydrides, halides, three metallocenes and OsO4), ωB97M-V is off by a mean of 0.31 Å³ (3.6%), which passes the limit of 6% that was set beforehand, as do its trends. It had no case like this one, so this counts as unchecked."], "vertical_ionisation_energy_eV": {"ωB97M-V": 10.14, "PBE0-D3(BJ)": 9.7, "r²SCAN-D4": 9.49, "B2GP-PLYP-D3(BJ)": 9.89, "CCSD(T)": 9.88}, "Hartree–Fock_orbitals_[binding_eV,kinetic_eV,electrons]": [[10.7, 21.1, 2, "moved to the ionisation energy"], [11.6, 20.2, 6], [12.1, 21.8, 4], [13.1, 18.3, 2], [13.8, 21.9, 4], [14.6, 17.4, 2], [15.4, 26.8, 2], [15.7, 20.5, 2], [17.1, 49.6, 4], [17.8, 64.1, 2], [28.5, 14.5, 6], [29.3, 13.0, 2], [36.0, 82.9, 2], [59.3, 50.2, 6], [99.8, 36.9, 2], [562.5, 794.7, 2]], "BEB_cross_section_Å²": {"12 eV": 0.458, "15 eV": 2.95, "20 eV": 7.88, "30 eV": 14.1, "50 eV": 18.8, "70 eV": 19.5, "100 eV": 18.7, "200 eV": 14.4, "500 eV": 8.33, "1000 eV": 5.02}, "its_peak": {"eV": 68, "Å²": 19.5}, "BEB_rate_coefficient_for_Maxwellian_electrons_m³_per_s": {"kT = 2 eV": {"value": 4.2e-16, "with_the_methods'_highest_and_lowest_ionisation_energies": [4.2e-16, 4.9e-16]}, "kT = 3 eV": {"value": 3.9e-15, "with_the_methods'_highest_and_lowest_ionisation_energies": [3.9e-15, 4.2e-15]}, "kT = 5 eV": {"value": 2.7e-14, "with_the_methods'_highest_and_lowest_ionisation_energies": [2.7e-14, 2.8e-14]}, "kT = 10 eV": {"value": 1.4e-13, "with_the_methods'_highest_and_lowest_ionisation_energies": [1.4e-13, 1.5e-13]}}, "on_G₀W₀'s_levels": {"G₀W₀_levels_[binding_eV,kinetic_eV,electrons,make-up]": [[9.9, 21.4, 2, "100% Br 4p"], [10.7, 20.5, 6, "98% Br 4p"], [11.2, 23.1, 4, "91% Br 4p"], [12.0, 19.7, 2, "91% Br 4p"], [12.6, 22.7, 4, "87% Br 4p"], [13.3, 19.0, 2, "69% Br 4p, 30% W 5d"], [13.8, 27.4, 2, "56% Br 4p, 38% W 5d"], [14.3, 23.2, 2, "69% Br 4p"], [15.0, 49.5, 4, "57% O 2p, 35% W 5d"], [15.1, 61.3, 2, "58% O 2p, 24% W 5d"], [24.2, 14.7, 6, "94% Br 4s"], [24.8, 13.3, 2, "82% Br 4s"], [29.7, 84.3, 2, "80% O 2s"], [53.1, 50.1, 6, "97% W 5p", "DFT's"], [88.9, 37.3, 2, "97% W 5s", "DFT's"], [525.7, 793.9, 2, "100% O 1s", "DFT's"]], "BEB_cross_section_Å²": {"10 eV": 0.0144, "12 eV": 1.1, "15 eV": 4.57, "20 eV": 10.4, "30 eV": 17.4, "50 eV": 22.3, "70 eV": 22.8, "100 eV": 21.6, "200 eV": 16.5, "500 eV": 9.41, "1000 eV": 5.64}, "its_peak": {"eV": 65, "Å²": 22.8}, "BEB_rate_coefficient_for_Maxwellian_electrons_m³_per_s": {"kT = 2 eV": 6.8e-16, "kT = 3 eV": 5.7e-15, "kT = 5 eV": 3.7e-14, "kT = 10 eV": 1.8e-13}, "agreement": "Its first level, at 9.91 eV, is 3% below ωB97M-V's vertical ionisation energy without its spin–orbit shift. Its peak is 17% above that on Hartree–Fock's levels, and its rate at kT = 3 eV is 48% above theirs."}, "in_ωB97M-V": {"dipole_moment_D": 0.58, "mean_polarisability_Å³": 20.6}, "atoms_in_ωB97X-D3(BJ)_Å": "W 0.000 0.000 0.000; O -0.677 -0.711 1.338; Br -1.910 0.569 -1.392; Br 0.380 -1.855 -1.525; Br 2.389 -0.065 0.444; Br 0.102 2.358 0.581", "run_times": ["ωB97X-D3(BJ) relaxations of a neutral species, with its vibrations, and its single points in four functionals and with spin–orbit coupling, and its ions at that structure, its Hartree–Fock orbitals and its dipole in small fields, in PySCF (6 atoms): 1,325 s on 8 vCPUs (AMD EPYC).", "ωB97X-D3(BJ) single points of a neutral and its cation, with the neutral's Hartree–Fock orbitals and G0W0 levels, in PySCF (6 atoms): 243 s on 8 vCPUs (Intel Xeon)."]}